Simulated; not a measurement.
{"material": "amorphous Fe₆₆B₂₄Si₁₀", "nominal_atomic_percent": {"B": 24.0, "Fe": 66.0, "Si": 10.0}, "how_its_cells_were_made": "The learned potential PET-OMat-S 1.0 cooled 4 melts of about 100 atoms (starting temperature 2400 to 2600 K) at 67 to 72 K/ps, with its pressure corrected to DFT's, to 45% of their starting temperature, and then to 300 K in a few ps. VASP, in r²SCAN at one k-point, with collinear spin from a ferromagnetic start, then relaxed each glass's atoms and volume at 0 K. So fast a quench leaves more disorder than a real glass has, and the composition may really crystallise or unmix.", "cell": "Number 4 of 4. One cell's values scatter about the glass's.", "atoms_in_the_cell": {"B": 24, "Fe": 66, "Si": 10}, "structure": {"method": "A learned potential's quench, relaxed in r²SCAN by VASP.", "cubic_cell_side_angstrom": 10.074, "positions_angstrom": {"B": [[8.0, 0.4, 9.67], [5.57, 0.79, 7.94], [5.17, 3.61, 4.34], [9.99, 6.61, 8.82], [7.64, 1.32, 5.55], [1.26, 4.27, 5.94], [8.68, 2.05, 1.99], [2.05, 0.06, 7.15], [4.22, 1.1, 9.1], [1.88, 9.31, 8.62], [9.34, 1.29, 6.34], [6.51, 6.79, 7.55], [4.32, 3.64, 7.45], [0.26, 4.77, 9.03], [9.11, 8.24, 1.7], [3.51, 2.75, 8.89], [3.66, 4.21, 1.45], [1.83, 1.32, 0.85], [3.71, 5.23, 7.56], [1.09, 10.04, 9.97], [2.06, 4.88, 4.4], [4.66, 8.68, 6.13], [2.42, 6.47, 3.36], [8.08, 7.02, 0.87]], "Fe": [[6.99, 2.22, 3.7], [3.82, 1.71, 7.04], [3.19, 9.75, 0.25], [10.03, 5.43, 7.06], [9.01, 3.71, 0.38], [2.0, 6.0, 8.78], [3.86, 7.27, 4.74], [3.27, 3.48, 5.45], [0.57, 2.35, 2.16], [0.99, 7.49, 2.26], [0.56, 7.91, 7.37], [6.37, 7.71, 5.53], [6.67, 8.28, 1.87], [0.88, 4.96, 2.67], [6.37, 8.9, 7.74], [5.97, 10.04, 9.92], [1.7, 3.54, 0.27], [7.27, 5.43, 1.71], [0.65, 9.67, 5.64], [4.46, 7.08, 7.54], [9.52, 8.88, 3.66], [8.57, 3.16, 5.76], [5.53, 3.49, 2.22], [0.73, 9.86, 1.88], [9.93, 2.83, 8.1], [4.63, 1.62, 4.15], [5.79, 4.98, 7.98], [0.75, 3.14, 4.42], [6.24, 7.28, 9.66], [8.1, 5.73, 9.08], [7.63, 1.25, 7.81], [3.76, 7.87, 2.12], [3.22, 0.14, 5.4], [6.93, 4.75, 4.21], [2.06, 1.38, 8.82], [8.73, 8.52, 9.73], [9.21, 1.26, 4.07], [0.95, 6.96, 4.76], [8.35, 9.51, 6.14], [8.75, 3.84, 2.92], [4.0, 4.62, 9.55], [8.15, 0.14, 1.72], [5.02, 5.3, 5.69], [8.83, 6.55, 2.97], [3.94, 2.14, 0.83], [1.14, 7.98, 9.99], [3.25, 0.46, 2.47], [9.96, 0.11, 8.09], [5.79, 0.35, 5.91], [5.0, 5.96, 1.24], [2.41, 5.91, 6.27], [9.93, 5.96, 0.71], [8.37, 7.58, 7.6], [7.17, 9.74, 4.02], [3.96, 9.47, 7.94], [6.05, 2.88, 6.17], [7.12, 2.13, 0.63], [7.61, 5.34, 6.45], [2.1, 3.81, 7.8], [8.71, 7.28, 5.26], [3.95, 5.11, 3.34], [2.5, 5.92, 1.18], [2.2, 8.77, 3.77], [2.8, 3.04, 2.96], [9.74, 1.41, 0.11], [5.58, 2.6, 8.78]], "Si": [[1.53, 1.03, 3.93], [4.88, 9.16, 3.86], [2.59, 8.19, 6.38], [6.37, 4.33, 0.03], [1.39, 1.95, 6.42], [9.45, 5.1, 4.76], [7.67, 3.56, 8.09], [5.74, 0.76, 2.11], [5.8, 6.67, 3.43], [3.72, 7.5, 9.74]]}}, "density": {"method": "The volume that VASP's r²SCAN gave after the learned potential's quench.", "known_error": "Against 31 measured amorphous metals it was 3% high on average, and its root-mean-square error in a change was 9%.", "g_per_cm3": 6.86}}